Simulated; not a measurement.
{"formula": "Sm4Mg3Co2", "space_group": "P2/m", "property": "plasma frequency and Fermi velocity", "method": {"name": "r²SCAN", "program": "Our DFT code and BoltzTraP2 26.3.1", "known_error": "In our tests on 28 metals, its plasma frequencies missed the measured ones by 13% in the median and were mostly too high, most of all in the magnets Fe and FeSn, at 1.7 and 2.6 times the measured."}, "notes": ["BoltzTraP2 interpolated the bands from 2580 irreducible k-points. The sums over the Fermi surface are at 300 K, without spin–orbit coupling. The plasma frequency is Drude's, unscreened. All electrons are taken to have one mean free path λ, which isn't calculated. Correlations that make electrons heavier are left out.", "These are the figures of the magnetic order that is given, and can change much with that order.", "The remaining notes are on the crystal's structure and ground state.", "Sm is calculated as trivalent, with its 4f electrons held in the core, so their moment and levels are left out. Its PAW file is pslibrary's, regenerated with an added f projector that was set by agreement with VASP.", "r²SCAN puts the magnetic metals Cr, Fe and Co too low in energy beside many of their compounds, so one that has been made can seem unstable, most of all where that element is among its competing phases.", "r²SCAN can give a metal moments that are too large, or that the real one lacks, and can choose the wrong order."], "caution": "The crystal's structure or ground state is in some doubt; see the notes after the results.", "values": {"plasma_frequency_eV": 1.96, "rms_fermi_velocity_1e5_m_per_s": 2.23, "resistivity_times_mean_free_path_1e-16_ohm_m2": 31.3, "lowest_plasma_frequency_eV": 1.77, "highest_plasma_frequency_eV": 2.21, "resistivity_times_mean_free_path_along_best_axis_1e-16_ohm_m2": 27.4, "resistivity_times_mean_free_path_along_worst_axis_1e-16_ohm_m2": 36.0}, "structure": {"cell": {"a": 7.696, "b": 3.686, "c": 8.446, "beta": 109.19}, "sites": [["Sm", "2m", 0.093, 0, 0.7216], ["Sm", "2m", 0.393, 0, 0.1809], ["Mg", "1b", 0, 0.5, 0], ["Mg", "2n", 0.2967, 0.5, 0.5022], ["Co", "2n", 0.3531, 0.5, 0.8993]], "relaxed_in": "r²SCAN", "starting_structure": "a calculated one from the Materials Project"}, "ground_state": {"method": "r²SCAN", "program": "our DFT code", "energy_above_hull_meV_per_atom": 18, "magnetic_order_without_4f_moments": "antiferromagnetic", "kind_of_order_is_decided_in_this_method": false}, "notes_on_the_results": {"notes": ["The plasma frequency is 2.21 eV along b, 1.87 at 16° from [101] and 1.77 at 11° from [10−1], with a root mean square of 1.96. On their own k-mesh, these sums have 0.74 states per eV and atom at the Fermi level.", "The resistivity times λ is 27.4 × 10⁻¹⁶ Ω m² along b, 31.5 at 17° from the normal to the bc plane and 36.0 at 17° from c, with a harmonic mean of 31.3.", "The remaining notes are on the crystal's structure and ground state.", "The magnetic order is undecided, since the lowest states are too close to rank with confidence."]}, "run_times": {"this_property": ["Our DFT code, r²SCAN single point with band energies, 15 runs (18 atoms, 210 k-points, spin-polarised): from 46 s (bands at 52 k-points) to 2.5 min (bands at 474 k-points) on 16 vCPUs (AMD EPYC), summing to 24 min.", "BoltzTraP2, band interpolation and Boltzmann transport, 5 runs (18 atoms, 22 bands): from 2 s (52 irreducible k-points) to 31 s (2,580 irreducible k-points) on 4 vCPUs (AMD EPYC), summing to 45 s.", "Together these used 6.6 vCPU-hours."]}}